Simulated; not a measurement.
{"material": "amorphous Hf₉₂Si₈ oxynitride with 16% N", "nominal_atomic_percent": {"Hf": 32.26, "N": 10.39, "O": 54.55, "Si": 2.81}, "how_its_cells_were_made": "The learned potential PET-MAD-S 1.6 cooled 6 melts of about 97 atoms (starting temperature 4300 to 4500 K) at 94 to 98 K/ps, with its pressure corrected to DFT's, to 45% of their starting temperature, and then to 300 K in a few ps. VASP, in r²SCAN+rVV10 without spin, then relaxed each glass's atoms and volume at 0 K. Springs kept the hot anions from pairing. So fast a quench leaves more disorder than a real glass has, and the composition may really crystallise or unmix.", "cell": "Number 4 of 6. One cell's values scatter about the glass's.", "atoms_in_the_cell": {"Hf": 31, "N": 10, "O": 53, "Si": 3}, "structure": {"method": "A learned potential's quench, last relaxed in r²SCAN+rVV10 by our DFT code.", "cubic_cell_side_angstrom": 10.604, "positions_angstrom": {"Hf": [[7.23, 7.31, 9.38], [4.93, 2.12, 3.06], [5.1, 10.24, 0.32], [2.37, 6.77, 1.61], [1.88, 9.36, 9.34], [2.51, 0.26, 1.78], [1.31, 2.35, 7.89], [6.98, 1.38, 5.57], [9.64, 10.59, 7.84], [6.88, 4.39, 4.49], [6.97, 4.25, 0.68], [0.07, 9.01, 2.86], [4.53, 6.82, 6.64], [7.55, 8.12, 4.53], [4.26, 3.59, 6.74], [9.76, 4.77, 9.71], [7.04, 1.56, 9.39], [9.88, 3.36, 5.32], [7.73, 9.17, 1.2], [10.0, 5.72, 2.67], [6.44, 9.53, 7.28], [2.11, 3.67, 3.34], [1.65, 5.63, 5.98], [3.61, 3.17, 0.23], [7.06, 4.5, 7.8], [2.64, 6.04, 9.2], [3.86, 8.73, 4.0], [7.98, 1.48, 2.5], [0.03, 1.39, 0.18], [1.18, 0.78, 4.77], [1.69, 8.72, 6.41]], "N": [[6.96, 0.51, 0.79], [8.28, 8.58, 7.83], [6.69, 3.3, 2.55], [2.87, 10.06, 7.67], [2.88, 10.14, 5.11], [5.74, 5.17, 6.33], [3.26, 5.28, 7.37], [2.85, 7.28, 5.33], [10.59, 1.36, 6.48], [8.71, 5.9, 8.28]], "O": [[2.96, 4.22, 5.04], [6.07, 8.5, 0.1], [1.29, 5.0, 2.0], [0.33, 9.07, 7.99], [5.88, 2.81, 7.81], [9.32, 2.31, 1.34], [2.16, 8.67, 2.73], [8.8, 4.58, 3.94], [0.12, 6.98, 6.59], [0.32, 9.41, 4.89], [3.04, 3.06, 8.86], [7.94, 3.48, 6.16], [8.87, 10.09, 2.58], [6.3, 6.02, 1.24], [6.42, 6.23, 3.86], [8.03, 3.45, 9.5], [0.55, 2.59, 4.02], [4.2, 6.99, 2.64], [8.6, 1.84, 4.43], [2.9, 1.66, 3.51], [5.61, 7.84, 8.05], [3.35, 5.23, 0.28], [0.75, 10.05, 0.63], [2.94, 1.89, 6.42], [9.15, 7.53, 3.36], [7.67, 0.79, 7.46], [7.57, 9.88, 5.47], [8.63, 7.91, 0.07], [5.2, 0.4, 6.32], [5.64, 2.99, 10.43], [1.85, 2.13, 0.92], [5.48, 2.85, 5.01], [0.56, 5.1, 4.36], [8.97, 0.71, 9.61], [2.56, 7.72, 10.53], [8.22, 6.82, 5.83], [3.86, 3.77, 2.31], [5.76, 10.6, 8.98], [3.17, 10.41, 10.46], [0.15, 3.05, 9.46], [0.54, 4.0, 6.85], [0.75, 0.35, 2.88], [6.53, 8.31, 2.67], [4.31, 1.45, 1.24], [8.98, 5.07, 0.95], [0.83, 0.7, 8.97], [6.33, 5.49, 9.42], [0.4, 7.28, 1.78], [4.31, 9.86, 2.31], [2.57, 7.67, 8.03], [6.32, 0.79, 3.68], [5.48, 8.3, 5.38], [0.78, 5.78, 9.48]], "Si": [[9.14, 7.15, 7.16], [3.58, 0.33, 6.47], [5.8, 6.83, 2.49]]}}, "density": {"method": "The volume that VASP's r²SCAN+rVV10 gave after the learned potential's quench.", "known_error": "It was 4% from the measured density (root mean square) in 45 oxide glasses and dense films.", "g_per_cm3": 9.2}, "thermal_conductivity": {"method": "Calculated by the harmonic theory of Allen and Feldman, in r²SCAN+rVV10 without spin, by our plane-wave PAW DFT code. That relaxed the cell's atoms again at its volume, to 0.003 eV/Å, and found its force constants by perturbation theory, at 500 eV and Γ. They were interpolated to 4×4×4 wavevectors, with the long-ranged forces of the Born charges. A mode's diffusivity sums its couplings to the others by the heat flux, and we gave that sum's delta function a Gaussian's standard deviation of 1.2 meV, which is four spacings of the lower half of the modes. The modes have Bose–Einstein statistics, and the structure is frozen at every temperature. Anharmonicity, the long free paths of sound waves, any electrons' heat and a film's interfaces are left out.", "known_error": "It usually reads low, and it failed its check on films. For about 55 bulk oxide glasses at room temperature, it gave a median 0.8 of the measured value, and 0.65 to 1.1 for eight in ten. About a quarter of those were measured as diffusivities, which we multiplied by our own heat capacities. For 19 oxide and nitride films the median was 0.8 too, but that range was 0.5 to 1.6, and it predicted the changes between one laboratory's films no better than assuming none. In–Zn and In–Ga–Zn oxides read 0.45 to 0.75, and no oxide of Hf or Zr could be checked. Other temperatures are nearly unchecked, and the cold values can be much lower still, as Si₃N₄'s was at 100 K.", "at_300_k_w_per_m_k": 0.8, "along_x_y_and_z_at_300_k_w_per_m_k": [0.82, 0.777, 0.803], "by_temperature_w_per_m_k": {"100 K": 0.396, "150 K": 0.539, "200 K": 0.653, "250 K": 0.738, "300 K": 0.8, "400 K": 0.878, "500 K": 0.922, "600 K": 0.948}}, "dielectric_response": {"method": "Perturbation theory in r²SCAN+rVV10 by our DFT code, on a shifted 2×2×2 mesh, with the ions' part from the harmonic modes at Γ. One soft mode can dominate that part in a cell.", "known_error": "These weren't themselves checked against measurements. In 356 oxide cells both constants were a median 2% above those of a method in VASP, whose static constant erred by about 25% against measured oxides. That one was 1.6 to 1.8 times too high for five of nine films with much La or Zr, and only 0.4 to 0.6 of the four highest measured constants, those of Nb₂O₅, SrTa₂O₆, LaLuO₃ and a bismuth borate.", "electronic_dielectric_constant": 4.72, "static_dielectric_constant": 21.3, "mean_born_charges_e": {"Hf": 4.93, "N": -3.0, "O": -2.52, "Si": 3.57}}, "run_times": ["r²SCAN+rVV10 relaxation, perturbation theory with a field and Allen–Feldman sums in our DFT code (97 atoms): 747 s on 16 vCPUs (AMD EPYC)."]}